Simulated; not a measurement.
{"formula": "AlSb", "space_group": "P4_2/mnm", "property": "band gap under pressure", "method": {"name": "r²SCAN+rVV10, from cells of slightly less and more volume with the shape and atoms relaxed, at 0 K", "program": "dft", "known_error": "In our tests of r²SCAN on nine mostly stiff crystals without moments, the gap's dE/d ln V was on average 1.0 eV from the measured one and its dE/dP 7 meV per GPa, though a soft crystal's error per GPa can be many times that."}, "notes": ["The slopes leave out spin–orbit coupling, which can change them.", "The remaining notes are on the crystal's structure and ground state.", "Without spin–orbit coupling, a narrow gap in r²SCAN+rVV10 of a compound of Sb, Te, Hg or Tl can be too wide as well as too narrow.", "With spin–orbit coupling a gap in r²SCAN+rVV10 is usually too narrow, so it needn't be nearer the real one than the gap without."], "caution": "Some of these results are doubtful; see the notes after them.", "values": {"gap_slope_with_pressure_meV_per_GPa": 15.0, "gap_slope_with_log_volume_eV": -0.77, "least_direct_gap_slope_with_log_volume_eV": 1.92, "hydrostatic_bulk_modulus_GPa": 51.5}, "measured": ["Measured on AlSb (F-43m): bulk modulus 56 GPa.", "Measured on AlSb (F-43m): bulk modulus 58.2 GPa.", "Measured on AlSb (zincblende, F-43m): bulk modulus 58 GPa.", "Measured on AlSb (F-43m): pressure slope of the gap -16 meV/GPa.", "Measured on AlSb (F-43m): pressure slope of the gap -16 meV/GPa ((100) minimum).", "Measured on AlSb (zincblende, F-43m): pressure slope of the gap -15 meV/GPa (indirect gap)."], "structure": {"cell": {"a": 7.489, "c": 4.374}, "sites": [["Al", "4f", 0.1721, 0.1721, 0], ["Sb", "4g", 0.1864, 0.8136, 0]], "relaxed_in": "r²SCAN+rVV10", "starting_structure": "a calculated one from the Alexandria database"}, "ground_state": {"method": "r²SCAN+rVV10", "program": "dft", "energy_above_hull_meV_per_atom": 84, "band_gap_eV": 1.07, "band_gap_with_spin_orbit_eV": 0.87, "magnetic_order": "none"}, "notes_on_the_results": {"notes": ["With 2% less and more volume (steps of 0.02 in ln V), and the shape and atoms relaxed, the pressure changes by +1.07 and −0.99 GPa, which is a bulk modulus of 51.5 GPa. Each 1% of volume changes a by 0.38% and c by 0.24%.", "The r²SCAN+rVV10 gap changes by +15 meV when squeezed and by −16 meV when stretched, so dE/d ln V is −0.77 eV and dE/dP is 15.0 meV per GPa.", "The least direct gap changes by −39 meV when squeezed and by +37 meV when stretched, so its dE/d ln V is 1.92 eV and its dE/dP is −37.3 meV per GPa.", "Its elastic constants didn't settle whether the structure is mechanically stable, and these results are for it with its symmetry kept.", "A slope of under 1 eV in the volume is within the method's error, so even its sign is unsure.", "The remaining notes are on the crystal's structure and ground state.", "The crystal lies 84 meV per atom above another structure of this formula, a measured one (COD 9008832) in space group F-43m."]}, "run_times": {"this_property": ["r²SCAN+rVV10 relaxation in a fixed cell, 5 runs (8 atoms, 160 k-points): from 7 s (1 step) to 10 s (3 steps) on 16 vCPUs (AMD EPYC), summing to 41 s.", "r²SCAN+rVV10 single point with band energies, 3 runs (8 atoms, 54 k-points, bands at 32 k-points): 11 s each on 4 vCPUs (AMD EPYC), summing to 33 s.", "Together these used 13 vCPU-minutes."]}}